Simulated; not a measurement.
{"formula": "Cu2CdSnSe4", "space_group": "I-42m", "property": "surface energy and work function", "of": {"face": "(1 0 1)", "termination": "half a plane of Cd, with Se at 0.60 Å beneath it as cut"}, "method": {"name": "r²SCAN on a slab", "program": "dft", "known_error": "In our r²SCAN tests, work functions were 0.2 eV too low on average and up to 0.7 (37 faces of 16 crystals), and five elements' mean surface energies within 21% of measurement; compounds' are untested."}, "notes": ["The surface stress is rough: in our test on one face of a metal, it went from 0.8 to 1.9 N/m with the mesh and the thickness.", "The cut leaves half of one plane on each side, and a face that ends in a whole plane can have very different values.", "The cut breaks 5.3 Cd–Se (2.66 Å) and 5.3 Cu–Se (2.42 Å) bonds per nm², for the two new faces together.", "The slab is bare and stoichiometric. A learned potential (PET-OMat) chose its cut and starting positions, from which r²SCAN relaxed it. A reconstruction may have been missed, and no other thickness was tried.", "The values leave out spin–orbit coupling.", "The remaining notes are on the crystal's structure and ground state.", "r²SCAN puts Cu's and Ag's filled d levels too high, so such a compound's gap is typically 0.6 to 1.1 eV too narrow, and can close."], "caution": "Some of these results are doubtful; see the notes after them.", "values": {"surface_energy_J_per_m2": 0.51, "work_function_eV": null, "tensile_surface_stress_averaged_over_directions_N_per_m": -0.2, "outer_atoms_move_out_from_slab_middle_A": {"Cd": -1.32}}, "structure": {"cell": {"a": 5.853, "c": 11.466}, "sites": [["Cu", "4d", 0, 0.5, 0.25], ["Cd", "2a", 0, 0, 0], ["Sn", "2b", 0, 0, 0.5], ["Se", "8i", 0.2441, 0.2441, 0.3595]], "relaxed_in": "r²SCAN", "starting_structure": "a measured one from the Crystallography Open Database", "slab": {"atoms": 48, "thickness_A": 15.6, "surface_cell": {"a": 5.85, "b": 12.87, "gamma": 90.0}}}, "ground_state": {"method": "r²SCAN", "program": "dft", "energy_above_hull_meV_per_atom": 7, "magnetic_order": "none"}, "notes_on_the_results": {"notes": ["The crystal has next to no gap, but the slab has one of 0.55 eV, and its Fermi level is taken at the middle of that. So its levels are unreliable, and aren't given as values.", "Relaxing moves Cd atoms by up to 1.3 Å, so the values are of a face that has rearranged, and may no longer end as it was cut."]}, "run_times": {"this_property": ["The learned potential PET-OMat, screening and relaxations of candidate slabs, 3 runs (at most 112 atoms): from 26 s (1 face) to 2.8 min (13 faces) on 16 vCPUs, summing to 4.1 min.", "r²SCAN relaxation in a fixed cell, 3 runs (cell with vacuum): from 2.8 min (24 atoms, 49 k-points, 4 steps) to 55 min (48 atoms, 21 k-points, 6 steps) on 16 vCPUs (AMD EPYC), summing to 61 min.", "r²SCAN single point, 4 runs: from 55 s (24 atoms, 64 k-points, cell with vacuum) to 8.7 min (48 atoms, 50 k-points, cell with vacuum) on 16 vCPUs (AMD EPYC), summing to 13 min.", "r²SCAN single point, 2 runs (8 atoms): 1.9 min (1,024 k-points) and 3.3 min (1,200 k-points) on 4 vCPUs (Intel Xeon).", "r²SCAN single point with band energies, 2 runs (cell with vacuum): 2.5 min (24 atoms, 100 k-points, bands at 28 k-points) and 22 min (48 atoms, 50 k-points, bands at 18 k-points) on 16 vCPUs.", "Together these used 28 vCPU-hours.", "These runs were for 3 cuts of its faces together."]}}